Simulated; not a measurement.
{"formula": "MnCoAl12", "space_group": "Amm2", "property": "surface energy and work function", "of": {"face": "(0 1 1)", "terminations": ["Al, with 2 Al at 0.83 Å, 2 Al at 1.68 Å, Al at 2.02 Å and Mn at 2.38 Å beneath it as cut", "Al, with 2 Al at 0.85 Å, 2 Al at 1.71 Å, Al at 2.01 Å and Co at 2.37 Å beneath it as cut"]}, "method": {"name": "r²SCAN on a slab", "program": "dft", "known_error": "In our r²SCAN tests on four faces of Fe and Ni, work functions were 0.25 to 1.0 eV too low, and Fe's mean surface energy matched measurement; other magnets' are untested."}, "notes": ["The slab was started in the crystal's magnetic order, and no other was tried at the face.", "The surface stress is rough: in our test on one face of a metal, it went from 0.8 to 1.9 N/m with the mesh and the thickness.", "The moments are sizes, for each element's outermost atoms, however deep those lie. Each is within a sphere whose radius is about 0.4 of its atom's shortest bond, so a change in that bond at the face changes the value by that alone.", "The cut isn't flat, but goes round some atoms.", "The cut breaks 37.5 Al–Al (2.55 to 2.98 Å), 2.3 Co–Al (2.52 Å) and 2.3 Mn–Al (2.51 Å) bonds per nm², for the two new faces together.", "The slab's two sides differ, so its energy and stress are their means, and any pair of numbers is in the order of the terminations.", "The slab is bare and stoichiometric. A learned potential (PET-OMat) chose its cut and starting positions, from which r²SCAN relaxed it, with its middle held. A reconstruction may have been missed, and no other thickness was tried.", "The remaining notes are on the crystal's structure and ground state.", "r²SCAN puts the magnetic metals Cr, Fe and Co too low in energy beside many of their compounds, so one that has been made can seem unstable, most of all where that element is among its competing phases.", "r²SCAN can give a metal moments that are too large, or that the real one lacks, and can choose the wrong order."], "structure": {"cell": {"a": 8.694, "b": 7.412, "c": 6.443}, "sites": [["Mn", "2a", 0, 0, 0], ["Co", "2b", 0.5, 0, 0.0728], ["Al", "4c", 0.1512, 0, 0.6813], ["Al", "4c", 0.3476, 0, 0.3867], ["Al", "4d", 0, 0.1811, 0.3291], ["Al", "4e", 0.5, 0.1824, 0.7432], ["Al", "8f", 0.252, 0.1772, 0.0322]], "relaxed_in": "r²SCAN", "starting_structure": "a guess, made by putting other elements into another crystal's structure, and relaxing or resizing it with learned potentials", "slab": {"atoms": 84, "thickness_A": 14.6, "surface_cell": {"a": 9.82, "b": 9.98, "gamma": 119.5}}}, "values": {"mean_surface_energy_J_per_m2": 1.27, "work_function_eV": [4.09, 4.44], "mean_tensile_surface_stress_averaged_over_directions_N_per_m": 1.9, "outer_atoms_move_out_from_slab_middle_A": [{"Al": -0.25}, {"Al": -0.16}], "moment_within_spheres_of_topmost_atoms_μB": [{"Mn": 2.07}, {"Mn": 2.02}], "their_moment_within_spheres_in_the_crystal_μB": [{"Mn": 1.22}, {"Mn": 1.22}]}, "ground_state": {"method": "r²SCAN", "program": "dft", "energy_above_hull_meV_per_atom": 27, "magnetic_order": "antiferromagnetic"}, "notes_on_the_results": {"notes": ["Another cut of this face gives 1.25 J/m², as the mean of its two sides."]}, "run_times": {"this_property": ["The learned potential PET-OMat, first guess at the structure, which DFT may not use (28 atoms): 9 s on 4 vCPUs (AMD EPYC).", "The learned potential PET-OMat, screening and relaxations of candidate slabs, 5 runs: from 41 s (at most 96 atoms, 1 face) to 3.0 min (at most 200 atoms, 6 faces) on 16 vCPUs (AMD EPYC), summing to 8.6 min.", "r²SCAN relaxation in a fixed cell, 5 runs (spin-polarised, cell with vacuum): from 1.9 min (56 atoms, 30 k-points, 5 steps) to 3.1 min (84 atoms, 16 k-points, 6 steps) on 16 vCPUs (AMD EPYC), summing to 13 min.", "r²SCAN single point, 8 runs (spin-polarised): from 2.0 min (28 atoms, 504 k-points) to 4.7 min (84 atoms, 36 k-points, cell with vacuum) on 16 vCPUs (AMD EPYC), summing to 26 min.", "Together these used 13 vCPU-hours.", "These runs were for 5 cuts of its faces together."]}}